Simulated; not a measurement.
{"material": "KTa₀.₇₅Nb₀.₂₅O₃/LaScO₃ on KTa₀.₇₅Nb₀.₂₅O₃(001)", "family": "junctions of perovskite oxides", "design": {"substrate": "KTa0.75Nb0.25O3", "face": "001", "first": "KTa0.75Nb0.25O3", "second": "LaScO3"}, "junction": "KTa₀.₇₅Nb₀.₂₅O₃/LaScO₃ on KTa₀.₇₅Nb₀.₂₅O₃(001)", "structure": "perovskite", "substrate": "KTa₀.₇₅Nb₀.₂₅O₃", "face": "(001)", "method": {"program": "dft", "version": "0.2.0 for most permittivities and relaxations of superlattices", "settings": "PAW at 520 eV. Each layer is relaxed in r²SCAN as a strained bulk crystal. Its band edges are those of a dielectric-dependent hybrid, which is PBE0 with its share of exact exchange set once to the inverse of the layer's electronic permittivity in r²SCAN. r²SCAN adds the shifts from a finer k-mesh and from spin–orbit coupling. The potentials at the atoms of an r²SCAN superlattice line up the two layers, whose middles are held while the interfaces relax, and the barriers are the mean of its two interfaces'."}, "check_against_measurements": {"summary": "The barrier for holes was compared with five measured junctions (Schafranek et al., 2011; Treske et al., 2015; Baniecki et al., 2017; Kim et al., 2019; Hoffmann et al., 2026), which are too few for a verdict. Two of the five are photoemission values that their authors think 0.3 and 0.4 eV too small, and two more junctions were left out since laboratories disagree. Its mean error was 0.58 eV in a value, more than the measured values' mean size of 0.34 eV, and 0.43 eV in a change between two junctions, which beats predicting no change (0.73 eV) only through one of the five. Two barriers calculated as 1.1 eV were measured as 0.16 and 0.30 eV, and one calculated as −0.54 eV as 0.15 eV. HSE06, which hadn't been chosen beforehand, did better on the same five, with 0.37 eV in a value and 0.16 eV in a change. The barrier for electrons did worse than predicting no change, with a mean error of 1.2 eV on six junctions, whose values were derived from valence offsets and gaps, or from tunnelling fits that their authors call underestimates (Kim et al., 2017 and 2019; Cho et al., 2021). Alloys and the gaps are unchecked.", "properties": {"barrier for holes": {"bar": "missed, with too few cases, an error in a change of 0.43 eV, against a bar of 0.35 and 0.73 for predicting no change, and an error in a value of 0.58 eV, against a bar of 0.17", "least_change_taken_as_resolved": "0.75 eV"}}, "failed": {"barrier for electrons": "an error in a change of 0.83 eV, against a bar of 0.13 and 0.27 for predicting no change"}}, "warnings": "An alloy is one small ordered cell, the interfaces are undoped, and the atoms don't vibrate. Whether a layer could be grown, or would relax its strain, separate or take another structure, is untested. Each bulk layer keeps a centre of inversion, so a ferroelectric is calculated unpolarised. The superlattice's free planes can polarise. In five junctions with a titanate, barring their moves in the plane changed the r²SCAN line-up by up to 0.05 eV. Relaxed in the DFT code's r²SCAN, eleven alloys' lattice constants lay from 0.1% below to 0.8% above the interpolated ones, so an alloy's strains can be out by that much. Two B cations in equal amounts are in rock-salt order, whose gap may be far from a random alloy's. The layers share an AO plane at one interface and a BO₂ plane at the other, and the barriers are the mean of the two. Those planes leave no charge even where the cations' valences differ, so any electron gas is left out.", "definitions": "The barrier for electrons is the second layer's conduction edge less the first's, and that for holes is the first's valence edge less the second's. Of the four methods, the last is the result, and the only one that the check against measurements speaks of. The substrate only sets the lattice in the plane. Strain is positive under tension, against a lattice that in an alloy is interpolated linearly between calculated ones.", "barriers_from_the_first_layer_into_the_second_eV": {"r²SCAN": {"electrons": 2.296, "holes": -0.114}, "HSE06": {"electrons": 2.702, "holes": -0.109}, "dielectric-dependent hybrid": {"electrons": 2.697, "holes": 0.003}, "that hybrid with spin–orbit coupling": {"electrons": 2.753, "holes": -0.003}}, "calculated_alignment": "between straddling and staggered, as one barrier is under 0.1 eV", "layers": [{"material": "KTa₀.₇₅Nb₀.₂₅O₃", "is_an_ordered_model_of_an_alloy": true, "strains_along_the_cell_vectors_in_the_plane_percent": [0.0, 0.0], "principal_strains_in_the_plane_percent": [0.0, 0.0], "strain_along_the_growth_percent": -0.0, "mean_bonds_A": {"Ta–O": 1.995, "Nb–O": 1.997}, "mean_B_O_B_angles_degrees": {"in the plane": 180.0, "across the plane": 180.0}, "electronic_permittivity_r2scan": 5.11, "share_of_exact_exchange": 0.196, "orbitals_of_the_edges_r2scan": {"valence": {"O 2p": 1.0}, "conduction": {"Ta 5d": 0.439, "Nb 4d": 0.555}}, "gap_eV": {"r²SCAN": 2.296, "HSE06": 3.22, "dielectric-dependent hybrid": 3.5, "that hybrid with spin–orbit coupling": 3.45}, "structure_before_relaxing_A": {"symbols": ["O", "O", "O", "O", "O", "O", "O", "O", "O", "O", "O", "O", "Ta", "Ta", "Ta", "Nb", "K", "K", "K", "K"], "cell": [[5.645, 0.0, 0.0], [0.0, 5.645, 0.0], [0.0, 0.0, 7.983]], "positions": [[1.270125, 1.552375, -0.199581], [4.092625, 1.270125, 0.199581], [1.552375, 4.374875, -0.199581], [4.374875, 4.092625, 0.199581], [0.282242, 0.0, 1.99575], [2.540258, 2.8225, 1.99575], [1.270125, 1.552375, 4.191081], [4.092625, 1.270125, 3.791919], [1.552375, 4.374875, 4.191081], [4.374875, 4.092625, 3.791919], [-0.282242, 0.0, 5.98725], [3.104742, 2.8225, 5.98725], [0.0, 0.0, 0.0], [2.8225, 2.8225, 0.0], [0.0, 0.0, 3.9915], [2.8225, 2.8225, 3.9915], [2.8225, 0.0, 1.99575], [0.0, 2.8225, 1.99575], [2.8225, 0.0, 5.98725], [0.0, 2.8225, 5.98725]]}, "structure_after_relaxing_A": {"symbols": ["O", "O", "O", "O", "O", "O", "O", "O", "O", "O", "O", "O", "Ta", "Ta", "Ta", "Nb", "K", "K", "K", "K"], "cell": [[5.645, 0.0, 0.0], [0.0, 5.645, 0.0], [8.2e-05, 0.000202, 7.982771]], "positions": [[1.411265, 1.411433, 7.982654], [4.23375, 1.41106, 0.000147], [1.411332, 4.234142, 7.982624], [4.233817, 4.233769, 0.000117], [0.000167, -7.1e-05, 1.995655], [2.822331, 2.822448, 1.99424], [1.410139, 1.410206, 3.991533], [4.235041, 1.410151, 3.991252], [1.41004, 4.235051, 3.991519], [4.234943, 4.234996, 3.991238], [5.644915, 0.000273, 5.987116], [2.82275, 2.822755, 5.988531], [0.0, 0.0, 0.0], [2.8225, 2.8225, 0.0], [4.1e-05, 0.000101, 3.991386], [2.822541, 2.822601, 3.991386], [2.822458, -5.5e-05, 1.998887], [-1.6e-05, 2.822466, 1.998804], [2.822624, 0.000258, 5.983884], [9.8e-05, 2.822736, 5.983967]]}}, {"material": "LaScO₃", "is_an_ordered_model_of_an_alloy": false, "strains_along_the_cell_vectors_in_the_plane_percent": [-1.53, -1.53], "principal_strains_in_the_plane_percent": [-1.53, -1.53], "strain_along_the_growth_percent": 1.2, "mean_bonds_A": {"Sc–O": 2.09}, "mean_B_O_B_angles_degrees": {"in the plane": 148.6, "across the plane": 149.6}, "electronic_permittivity_r2scan": 4.65, "share_of_exact_exchange": 0.215, "orbitals_of_the_edges_r2scan": {"valence": {"O 2p": 0.959, "La 5p": 0.011, "La 5d": 0.019, "La 4f": 0.006}, "conduction": {"O 2p": 0.025, "Sc 3d": 0.631, "La 5d": 0.107, "La 4f": 0.236}}, "gap_eV": {"r²SCAN": 4.478, "HSE06": 5.814, "dielectric-dependent hybrid": 6.2, "that hybrid with spin–orbit coupling": 6.2}, "structure_before_relaxing_A": {"symbols": ["O", "O", "O", "O", "O", "O", "O", "O", "O", "O", "O", "O", "Sc", "Sc", "Sc", "Sc", "La", "La", "La", "La"], "cell": [[5.645, 0.0, 0.0], [0.0, 5.645, 0.0], [0.0, 0.0, 8.182593]], "positions": [[1.270125, 1.552375, -0.204582], [4.092625, 1.270125, 0.204582], [1.552375, 4.374875, -0.204582], [4.374875, 4.092625, 0.204582], [0.282226, 0.0, 2.045648], [2.540274, 2.8225, 2.045648], [1.270125, 1.552375, 4.295879], [4.092625, 1.270125, 3.886715], [1.552375, 4.374875, 4.295879], [4.374875, 4.092625, 3.886715], [-0.282226, 0.0, 6.136945], [3.104726, 2.8225, 6.136945], [0.0, 0.0, 0.0], [2.8225, 2.8225, 0.0], [0.0, 0.0, 4.091297], [2.8225, 2.8225, 4.091297], [2.8225, 0.0, 2.045648], [0.0, 2.8225, 2.045648], [2.8225, 0.0, 6.136945], [0.0, 2.8225, 6.136945]]}, "structure_after_relaxing_A": {"symbols": ["O", "O", "O", "O", "O", "O", "O", "O", "O", "O", "O", "O", "Sc", "Sc", "Sc", "Sc", "La", "La", "La", "La"], "cell": [[5.645, 0.0, 0.0], [0.0, 5.645, 0.0], [0.0, 0.0, 8.204186]], "positions": [[1.155793, 1.670701, 7.778362], [3.978293, 1.151799, 0.425824], [1.666707, 4.493201, 7.778362], [4.489207, 3.974299, 0.425824], [0.535289, 0.152218, 2.051046], [2.287211, 2.974718, 2.051046], [1.155793, 1.670701, 4.527917], [3.978293, 1.151799, 3.676269], [1.666707, 4.493201, 4.527917], [4.489207, 3.974299, 3.676269], [5.109711, -0.152218, 6.153139], [3.357789, 2.670282, 6.153139], [-0.0, 0.0, -0.0], [2.8225, 2.8225, -0.0], [0.0, -0.0, 4.102093], [2.8225, 2.8225, 4.102093], [2.882218, -0.21689, 2.051046], [-0.059718, 2.60561, 2.051046], [2.762782, 0.21689, 6.153139], [0.059718, 3.03939, 6.153139]]}}], "superlattice": {"thicknesses_A": {"KTa₀.₇₅Nb₀.₂₅O₃": 22.0, "LaScO₃": 26.7}, "atoms_held": [1, 3, 6, 8, 11, 14, 17, 20, 23, 26, 29, 31, 34, 36, 39, 42, 45, 48, 51, 53, 56, 59, 63, 66, 70, 73, 76, 79, 82, 85, 89, 92, 95, 98, 102, 105, 108, 111, 115, 118], "structure_before_relaxing_A": {"symbols": ["O", "O", "O", "O", "O", "O", "O", "O", "O", "O", "O", "O", "O", "O", "O", "O", "O", "O", "O", "O", "O", "O", "O", "O", "O", "O", "O", "O", "O", "O", "O", "O", "O", "Ta", "Ta", "Ta", "Ta", "Ta", "Ta", "Ta", "Ta", "Nb", "Nb", "Nb", "K", "K", "K", "K", "K", "K", "K", "K", "K", "K", "K", "O", "O", "O", "O", "O", "O", "O", "O", "O", "O", "O", "O", "O", "O", "O", "O", "O", "O", "O", "O", "O", "O", "O", "O", "O", "O", "O", "O", "O", "O", "O", "O", "O", "O", "O", "O", "O", "O", "O", "Sc", "Sc", "Sc", "Sc", "Sc", "Sc", "Sc", "Sc", "Sc", "Sc", "Sc", "Sc", "Sc", "La", "La", "La", "La", "La", "La", "La", "La", "La", "La", "La", "La", "La"], "cell": [[5.645, 0.0, 0.0], [0.0, 5.645, 0.0], [0.000226, 0.000556, 48.616225]], "positions": [[1.411409, 1.411786, 48.616108], [1.411265, 1.411433, 7.982654], [1.411347, 1.411635, 15.965425], [4.233832, 1.411262, 7.982918], [4.233914, 1.411464, 15.965689], [1.411476, 4.234495, 48.616078], [1.411332, 4.234142, 7.982624], [1.411414, 4.234344, 15.965395], [4.233899, 4.233971, 7.982888], [4.233981, 4.234173, 15.965659], [0.000167, 5.644929, 1.995655], [0.000249, 0.000131, 9.978426], [0.000331, 0.000333, 17.961197], [2.822331, 2.822448, 1.99424], [2.822413, 2.82265, 9.977011], [2.822495, 2.822852, 17.959782], [1.410139, 1.410206, 3.991533], [1.410221, 1.410408, 11.974304], [1.410303, 1.41061, 19.957075], [4.235041, 1.410151, 3.991252], [4.235123, 1.410353, 11.974023], [4.235205, 1.410555, 19.956794], [1.41004, 4.235051, 3.991519], [1.410122, 4.235253, 11.97429], [1.410204, 4.235455, 19.957061], [4.234943, 4.234996, 3.991238], [4.235025, 4.235198, 11.974009], [4.235107, 4.2354, 19.95678], [5.644915, 0.000273, 5.987116], [5.644997, 0.000475, 13.969887], [2.82275, 2.822755, 5.988531], [2.822832, 2.822957, 13.971302], [2.822914, 2.823159, 21.954073], [0.0, -0.0, -0.0], [8.2e-05, 0.000202, 7.982771], [0.000164, 0.000404, 15.965542], [2.822582, 2.822702, 7.982771], [2.822664, 2.822904, 15.965542], [4.1e-05, 0.000101, 3.991386], [0.000123, 0.000303, 11.974157], [0.000205, 0.000505, 19.956928], [2.822541, 2.822601, 3.991386], [2.822623, 2.822803, 11.974157], [2.822705, 2.823005, 19.956928], [2.822458, 5.644945, 1.998887], [2.82254, 0.000147, 9.981658], [2.822622, 0.000349, 17.964429], [5.644984, 2.822466, 1.998804], [6.6e-05, 2.822668, 9.981575], [0.000148, 2.82287, 17.964346], [2.822624, 0.000258, 5.983884], [2.822706, 0.00046, 13.966655], [9.8e-05, 2.822736, 5.983967], [0.00018, 2.822938, 13.966738], [0.000262, 2.82314, 21.949509], [1.156018, 1.671256, 23.577843], [1.156018, 1.671256, 31.782029], [1.156018, 1.671256, 39.986215], [3.978518, 1.152354, 24.429491], [3.978518, 1.152354, 32.633677], [3.978518, 1.152354, 40.837863], [3.978293, 1.151799, 0.425824], [1.666932, 4.493756, 23.577843], [1.666932, 4.493756, 31.782029], [1.666932, 4.493756, 39.986215], [4.489432, 3.974854, 24.429491], [4.489432, 3.974854, 32.633677], [4.489432, 3.974854, 40.837863], [4.489207, 3.974299, 0.425824], [0.535514, 0.152773, 26.054713], [0.535514, 0.152773, 34.258899], [0.535514, 0.152773, 42.463085], [2.287436, 2.975274, 26.054713], [2.287436, 2.975273, 34.258899], [2.287436, 2.975274, 42.463085], [1.156018, 1.671256, 28.531584], [1.156018, 1.671256, 36.73577], [1.156018, 1.671256, 44.939956], [3.978518, 1.152354, 27.679936], [3.978518, 1.152354, 35.884122], [3.978518, 1.152354, 44.088308], [1.666932, 4.493756, 28.531584], [1.666932, 4.493756, 36.73577], [1.666932, 4.493756, 44.939956], [4.489432, 3.974854, 27.679936], [4.489432, 3.974854, 35.884122], [4.489432, 3.974854, 44.088308], [5.109936, 5.493337, 21.95262], [5.109936, 5.493338, 30.156806], [5.109936, 5.493337, 38.360992], [5.109936, 5.493338, 46.565178], [3.358014, 2.670837, 30.156806], [3.358014, 2.670837, 38.360992], [3.358014, 2.670837, 46.565178], [0.000225, 0.000555, 24.003667], [0.000225, 0.000555, 32.207853], [0.000225, 0.000555, 40.412039], [2.822726, 2.823055, 24.003667], [2.822725, 2.823055, 32.207853], [2.822725, 2.823055, 40.412039], [2.8225, 2.8225, 0.0], [0.000225, 0.000555, 28.10576], [0.000225, 0.000555, 36.309946], [0.000225, 0.000555, 44.514132], [2.822725, 2.823055, 28.10576], [2.822726, 2.823055, 36.309946], [2.822726, 2.823055, 44.514132], [2.882443, 5.428666, 26.054713], [2.882443, 5.428666, 34.258899], [2.882443, 5.428666, 42.463085], [5.585507, 2.606166, 26.054713], [5.585508, 2.606166, 34.258899], [5.585508, 2.606166, 42.463085], [2.763008, 0.217445, 21.95262], [2.763008, 0.217445, 30.156806], [2.763008, 0.217445, 38.360992], [2.763008, 0.217445, 46.565178], [0.059943, 3.039945, 30.156806], [0.059943, 3.039946, 38.360992], [0.059943, 3.039946, 46.565178]]}, "structure_after_relaxing_A": {"symbols": ["O", "O", "O", "O", "O", "O", "O", "O", "O", "O", "O", "O", "O", "O", "O", "O", "O", "O", "O", "O", "O", "O", "O", "O", "O", "O", "O", "O", "O", "O", "O", "O", "O", "Ta", "Ta", "Ta", "Ta", "Ta", "Ta", "Ta", "Ta", "Nb", "Nb", "Nb", "K", "K", "K", "K", "K", "K", "K", "K", "K", "K", "K", "O", "O", "O", "O", "O", "O", "O", "O", "O", "O", "O", "O", "O", "O", "O", "O", "O", "O", "O", "O", "O", "O", "O", "O", "O", "O", "O", "O", "O", "O", "O", "O", "O", "O", "O", "O", "O", "O", "O", "Sc", "Sc", "Sc", "Sc", "Sc", "Sc", "Sc", "Sc", "Sc", "Sc", "Sc", "Sc", "Sc", "La", "La", "La", "La", "La", "La", "La", "La", "La", "La", "La", "La", "La"], "cell": [[5.645, 0.0, 0.0], [0.0, 5.645, 0.0], [0.000226, 0.000556, 48.616225]], "positions": [[1.267382, 1.470683, 48.171618], [1.411265, 1.411433, 7.982654], [1.40362, 1.415686, 15.94464], [4.233832, 1.411262, 7.982918], [4.23116, 1.417527, 15.983768], [1.460454, 4.388675, 48.16452], [1.411332, 4.234142, 7.982624], [1.406091, 4.237873, 15.946391], [4.233899, 4.233971, 7.982888], [4.226481, 4.23906, 15.985741], [0.1292, 5.655861, 1.943657], [0.000249, 0.000131, 9.978426], [0.056146, -0.001632, 17.959171], [2.70922, 2.830723, 2.05984], [2.822413, 2.82265, 9.977011], [2.741719, 2.816223, 17.955826], [1.386243, 1.404073, 4.028783], [1.410221, 1.410408, 11.974304], [1.423515, 1.372459, 20.116808], [4.228495, 1.404594, 3.952335], [4.235123, 1.410353, 11.974023], [4.195482, 1.375379, 19.858581], [1.384104, 4.243461, 4.028059], [1.410122, 4.235253, 11.97429], [1.451289, 4.286203, 20.103927], [4.227629, 4.249865, 3.952423], [4.235025, 4.235198, 11.974009], [4.237903, 4.225624, 19.85697], [5.623324, 0.001927, 5.987113], [5.644997, 0.000475, 13.969887], [2.830203, 2.824713, 6.005925], [2.822832, 2.822957, 13.971302], [3.033407, 2.743555, 21.865487], [-0.048199, 0.020811, 0.020071], [8.2e-05, 0.000202, 7.982771], [0.002665, 0.009746, 15.961676], [2.822582, 2.822702, 7.982771], [2.815661, 2.832427, 15.961207], [0.075054, -0.006283, 4.030034], [0.000123, 0.000303, 11.974157], [-0.030473, 0.091531, 19.966328], [2.887563, 2.815031, 3.952992], [2.822623, 2.822803, 11.974157], [2.841818, 2.93736, 19.96451], [2.852743, 5.635953, 2.011191], [2.82254, 0.000147, 9.981658], [2.809989, 0.031487, 17.931786], [5.642532, 2.816909, 2.009876], [6.6e-05, 2.822668, 9.981575], [-0.003205, 2.844876, 17.943655], [2.842051, -0.001519, 5.990114], [2.822706, 0.00046, 13.966655], [0.014222, 2.821099, 5.99184], [0.00018, 2.822938, 13.966738], [0.026372, 2.910728, 22.038343], [1.318442, 1.541886, 23.751114], [1.156018, 1.671256, 31.782029], [1.153078, 1.671682, 39.988779], [4.03489, 1.143644, 24.283644], [3.978518, 1.152354, 32.633677], [3.975064, 1.152179, 40.838585], [4.16203, 1.277679, -0.006981], [1.80113, 4.55134, 23.699971], [1.666932, 4.493756, 31.782029], [1.665342, 4.495266, 39.986903], [4.49288, 3.997634, 24.483858], [4.489432, 3.974854, 32.633677], [4.487079, 3.975158, 40.840712], [4.391043, 4.154095, -0.011941], [0.523818, 0.122559, 26.079789], [0.535514, 0.152773, 34.258899], [0.519893, 0.149872, 42.450207], [2.319097, 2.973826, 26.074759], [2.287436, 2.975273, 34.258899], [2.290945, 2.97508, 42.446379], [1.171618, 1.668753, 28.533001], [1.156018, 1.671256, 36.73577], [1.097514, 1.712831, 44.874112], [3.993193, 1.154047, 27.668553], [3.978518, 1.152354, 35.884122], [3.937255, 1.109977, 44.128337], [1.679934, 4.491703, 28.541684], [1.666932, 4.493756, 36.73577], [1.710904, 4.542014, 44.872548], [4.51594, 3.96014, 27.699391], [4.489432, 3.974854, 35.884122], [4.522015, 3.933381, 44.143082], [5.329231, 5.616756, 21.886458], [5.112581, 5.495883, 30.162959], [5.109936, 5.493337, 38.360992], [5.223346, 5.565661, 46.541604], [3.366473, 2.667666, 30.164488], [3.358014, 2.670837, 38.360992], [3.244561, 2.703955, 46.513308], [0.072867, -0.04282, 24.039524], [0.000225, 0.000555, 32.207853], [-0.006209, 0.00029, 40.401106], [2.821518, 2.827132, 24.055585], [2.822725, 2.823055, 32.207853], [2.82335, 2.823005, 40.401892], [2.822065, 2.856543, -0.013404], [0.008146, -0.003878, 28.112563], [0.000225, 0.000555, 36.309946], [0.015983, -0.009519, 44.485091], [2.843627, 2.828342, 28.116215], [2.822726, 2.823055, 36.309946], [2.791703, 2.815688, 44.491691], [2.899501, 5.449287, 26.026152], [2.882443, 5.428666, 34.258899], [2.870998, 5.423854, 42.456345], [5.615891, 2.602865, 26.053859], [5.585508, 2.606166, 34.258899], [5.585451, 2.60073, 42.460287], [2.804934, 0.225715, 22.138863], [2.766275, 0.218592, 30.157143], [2.763008, 0.217445, 38.360992], [2.799339, 0.173292, 46.539767], [0.068006, 3.040463, 30.149699], [0.059943, 3.039946, 38.360992], [-0.026904, 2.969369, 46.548241]]}}, "run_times": ["r²SCAN relaxation of a strained layer in the DFT code, 4 runs (20 atoms): 24 to 46 s each on 16 vCPUs (AMD EPYC, Intel Xeon).", "r²SCAN bands and permittivity of a strained layer in the DFT code, 2 runs (20 atoms): 59 to 68 s each on 16 vCPUs (AMD EPYC).", "r²SCAN, HSE06, dielectric-dependent hybrid and spin–orbit levels of a strained layer in the DFT code, 2 runs (20 atoms): 131 to 216 s each on 16 vCPUs (AMD EPYC, Intel Xeon).", "r²SCAN relaxation of the superlattice (120 atoms): 377 s on 16 vCPUs (AMD EPYC)."]}